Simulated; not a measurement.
{"series": "A metal's adatom takes a ligand from the terrace and desorbs (the metal and its face: Al on RuAl(110); the element that it takes: Cl; its other ligands, which are O atoms: 0; the atoms of that element on the cell's terrace: 6)", "what_changes": "the atoms of that element that it already has", "about": "These values are gathered from the members' own records, and the series may have further members that aren't given here. A pair of members is compared in the methods that have both. The methods disagree on it if two put it in opposite orders, each by more than any stated margin, and it's otherwise too close to tell if one is within that margin. Signs are counted likewise. A percentage is null where the mean size is within the margin. Agreement between methods doesn't show that they're right.", "quantities": [{"quantity": "the barrier to the ligand's uptake, from the lowest earlier minimum, in eV", "methods_and_checks": ["Plane-wave PAW DFT on slabs in the DFT code, with no zero-point terms. A learned potential proposed the structures, r²SCAN+rVV10 converged them, and any other method is a single point on those. This sort of step hasn't been checked against measurements. In a related check of 14 measured bonds of H, O, Cl and I atoms to metals, r²SCAN+rVV10 overbound by a mean 12% (28% in the four with a halogen), where RPBE erred by 5%. RPBE has no dispersion term, so can put a state that dispersion binds, as it does a large adsorbed molecule, far too high. The methods' agreement is therefore also counted without it. Each member's path starts from just one arrangement. So a difference of several tenths of an eV, or as much as a barrier itself, may only reflect the side from which the ligand comes, or a missed path."], "members": [{"member": "1", "note": "Its own record lists a doubt.", "r²SCAN+rVV10": 0.29, "rev-vdW-DF2": 0.22, "RPBE": 0.13}, {"member": "2", "note": "Its own record lists a doubt.", "r²SCAN+rVV10": 0.22, "rev-vdW-DF2": 0.14, "RPBE": 0.07}], "agreement": {"margin": 0.03, "all methods but RPBE": {"on_each_member's_sign": {"agree": 2, "disagree": 0}, "on_each_pair's_order": {"agree": 1, "disagree": 0}}, "all methods": {"on_each_member's_sign": {"agree": 2, "disagree": 0}, "on_each_pair's_order": {"agree": 1, "disagree": 0}}, "rev-vdW-DF2 against r²SCAN+rVV10": {"on_each_member's_sign": {"agree": 2, "disagree": 0}, "on_each_pair's_order": {"agree": 1, "disagree": 0}, "mean_difference": -0.075, "mean_absolute_difference_as_percent_of_the_mean_size": 29.4, "mean_absolute_difference_in_changes_between_members_as_percent_of_their_mean_size": 14.3}, "RPBE against r²SCAN+rVV10": {"on_each_member's_sign": {"agree": 2, "disagree": 0}, "on_each_pair's_order": {"agree": 1, "disagree": 0}, "mean_difference": -0.155, "mean_absolute_difference_as_percent_of_the_mean_size": 60.8, "mean_absolute_difference_in_changes_between_members_as_percent_of_their_mean_size": 14.3}}}, {"quantity": "the reaction energy of the ligand's uptake, to the lowest adsorbed product found, in eV", "methods_and_checks": ["Plane-wave PAW DFT on slabs in the DFT code, with no zero-point terms. A learned potential proposed the structures, r²SCAN+rVV10 converged them, and any other method is a single point on those. This sort of step hasn't been checked against measurements. In a related check of 14 measured bonds of H, O, Cl and I atoms to metals, r²SCAN+rVV10 overbound by a mean 12% (28% in the four with a halogen), where RPBE erred by 5%. RPBE has no dispersion term, so can put a state that dispersion binds, as it does a large adsorbed molecule, far too high. The methods' agreement is therefore also counted without it."], "members": [{"member": "1", "note": "Its own record lists a doubt.", "r²SCAN+rVV10": 0.19, "rev-vdW-DF2": 0.1, "RPBE": -0.02}, {"member": "2", "note": "Its own record lists a doubt. r²SCAN+rVV10 chose that product, and in RPBE the path's end is lower.", "r²SCAN+rVV10": 0.14, "rev-vdW-DF2": 0.1, "RPBE": 0.08}], "agreement": {"margin": 0.03, "all methods but RPBE": {"on_each_member's_sign": {"agree": 2, "disagree": 0}, "on_each_pair's_order": {"agree": 0, "disagree": 0, "too_close_to_tell": 1}}, "all methods": {"on_each_member's_sign": {"agree": 1, "disagree": 0, "too_close_to_tell": 1}, "on_each_pair's_order": {"agree": 0, "disagree": 1}}, "rev-vdW-DF2 against r²SCAN+rVV10": {"on_each_member's_sign": {"agree": 2, "disagree": 0}, "on_each_pair's_order": {"agree": 0, "disagree": 0, "too_close_to_tell": 1}, "mean_difference": -0.065, "mean_absolute_difference_as_percent_of_the_mean_size": 39.4, "mean_absolute_difference_in_changes_between_members_as_percent_of_their_mean_size": 100.0}, "RPBE against r²SCAN+rVV10": {"on_each_member's_sign": {"agree": 1, "disagree": 0, "too_close_to_tell": 1}, "on_each_pair's_order": {"agree": 0, "disagree": 1}, "mean_difference": -0.135, "mean_absolute_difference_as_percent_of_the_mean_size": 81.8, "mean_absolute_difference_in_changes_between_members_as_percent_of_their_mean_size": 300.0}}}, {"quantity": "the desorption energy of the lowest adsorbed product found, in eV", "methods_and_checks": ["Plane-wave PAW DFT on slabs in the DFT code, with no zero-point terms. A learned potential proposed the structures, r²SCAN+rVV10 converged them, and any other method is a single point on those. This sort of step hasn't been checked against measurements. In a related check of 14 measured bonds of H, O, Cl and I atoms to metals, r²SCAN+rVV10 overbound by a mean 12% (28% in the four with a halogen), where RPBE erred by 5%. RPBE has no dispersion term, so can put a state that dispersion binds, as it does a large adsorbed molecule, far too high. The methods' agreement is therefore also counted without it."], "members": [{"member": "1", "note": "Its own record lists a doubt.", "r²SCAN+rVV10": 3.8, "rev-vdW-DF2": 3.51, "RPBE": 2.53}, {"member": "2", "note": "Its own record lists a doubt. r²SCAN+rVV10 chose that product, and in RPBE the path's end is lower.", "r²SCAN+rVV10": 2.32, "rev-vdW-DF2": 2.0}]}, {"quantity": "the reaction energy, to the product in the gas, in eV", "methods_and_checks": ["Plane-wave PAW DFT on slabs in the DFT code, with no zero-point terms. A learned potential proposed the structures, r²SCAN+rVV10 converged them, and any other method is a single point on those. This sort of step hasn't been checked against measurements. In a related check of 14 measured bonds of H, O, Cl and I atoms to metals, r²SCAN+rVV10 overbound by a mean 12% (28% in the four with a halogen), where RPBE erred by 5%. RPBE has no dispersion term, so can put a state that dispersion binds, as it does a large adsorbed molecule, far too high. The methods' agreement is therefore also counted without it."], "members": [{"member": "1", "note": "Its own record lists a doubt.", "r²SCAN+rVV10": 3.98, "rev-vdW-DF2": 3.61, "RPBE": 2.51}, {"member": "2", "note": "Its own record lists a doubt.", "r²SCAN+rVV10": 2.46, "rev-vdW-DF2": 2.11, "RPBE": 0.65}], "agreement": {"margin": 0.03, "all methods but RPBE": {"on_each_member's_sign": {"agree": 2, "disagree": 0}, "on_each_pair's_order": {"agree": 1, "disagree": 0}}, "all methods": {"on_each_member's_sign": {"agree": 2, "disagree": 0}, "on_each_pair's_order": {"agree": 1, "disagree": 0}}, "rev-vdW-DF2 against r²SCAN+rVV10": {"on_each_member's_sign": {"agree": 2, "disagree": 0}, "on_each_pair's_order": {"agree": 1, "disagree": 0}, "mean_difference": -0.36, "mean_absolute_difference_as_percent_of_the_mean_size": 11.2, "mean_absolute_difference_in_changes_between_members_as_percent_of_their_mean_size": 1.3}, "RPBE against r²SCAN+rVV10": {"on_each_member's_sign": {"agree": 2, "disagree": 0}, "on_each_pair's_order": {"agree": 1, "disagree": 0}, "mean_difference": -1.64, "mean_absolute_difference_as_percent_of_the_mean_size": 50.9, "mean_absolute_difference_in_changes_between_members_as_percent_of_their_mean_size": 22.4}}}]}